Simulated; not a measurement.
{"formula": "Yb3Pd2Ga9", "space_group": "Immm", "property": "plasma frequency and Fermi velocity", "method": {"name": "r²SCAN", "program": "The DFT code and BoltzTraP2 26.3.1", "known_error": "In our tests on 28 metals, its plasma frequencies missed the measured ones by 13% in the median and were mostly too high, most of all in the magnets Fe and FeSn, at 1.7 and 2.6 times the measured."}, "notes": ["BoltzTraP2 interpolated the bands from 1031 irreducible k-points. The sums over the Fermi surface are at 300 K, without spin–orbit coupling. The plasma frequency is Drude's, unscreened. All electrons are taken to have one mean free path λ, which isn't calculated. Correlations that make electrons heavier are left out.", "The remaining notes are on the crystal's structure and ground state.", "r²SCAN binds trivalent Yb too weakly, by about 0.6 eV for each Yb atom beyond its usual error, and divalent YbCl₂ by 0.4, in our tests against measurement. It also puts Yb's filled 4f levels too high, which narrows the gap of a compound of divalent Yb or closes it."], "caution": "The crystal's structure or ground state is in some doubt; see the notes after the results.", "structure": {"cell": {"a": 4.222, "b": 9.548, "c": 12.441}, "sites": [["Yb", "2a", 0, 0, 0], ["Yb", "4i", 0, 0, 0.299], ["Pd", "4h", 0, 0.182, 0.5], ["Ga", "2d", 0.5, 0, 0.5], ["Ga", "8l", 0, 0.2817, 0.1379], ["Ga", "8l", 0, 0.3668, 0.3447]], "relaxed_in": "r²SCAN", "starting_structure": "a calculated one from the Materials Project"}, "values": {"plasma_frequency_eV": 2.86, "rms_fermi_velocity_1e5_m_per_s": 3.28, "resistivity_times_mean_free_path_1e-16_ohm_m2": 21.4, "lowest_plasma_frequency_eV": 2.62, "highest_plasma_frequency_eV": 3.24, "resistivity_times_mean_free_path_along_best_axis_1e-16_ohm_m2": 17.1, "resistivity_times_mean_free_path_along_worst_axis_1e-16_ohm_m2": 25.1}, "ground_state": {"method": "r²SCAN", "program": "dft", "energy_above_hull_meV_per_atom": 0, "magnetic_order": "none"}, "notes_on_the_results": {"notes": ["The plasma frequency is 3.24 eV along a, 2.68 along c and 2.62 along b, with a root mean square of 2.86. On their own k-mesh, these sums have 0.52 states per eV and atom at the Fermi level.", "The resistivity times λ is 17.1 × 10⁻¹⁶ Ω m² along a, 24.1 along c and 25.1 along b, with a harmonic mean of 21.4.", "The remaining notes are on the crystal's structure and ground state.", "Spin–orbit coupling takes the ground state's density of states at the Fermi level from 0.56 to 1.77 per eV per atom. So large a change may come from a sharp peak, and is then unreliable."]}, "run_times": {"this_property": ["r²SCAN single point with band energies, 8 runs (14 atoms, 192 k-points): from 10 s (bands at 54 k-points) to 45 s (bands at 320 k-points) on 16 vCPUs (AMD EPYC), summing to 4.1 min.", "BoltzTraP2, band interpolation and Boltzmann transport, 4 runs (14 atoms, 25 bands): from 6 s (54 irreducible k-points) to 18 s (1,031 irreducible k-points) on 4 vCPUs (AMD EPYC), summing to 41 s.", "Together these used 69 vCPU-minutes."]}}